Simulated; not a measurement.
{"material": "amorphous Y₀.₉Hf₀.₁O₁.₅₅ on GaN", "family": "amorphous insulators on GaN and silicon carbide", "design": {"channel": "GaN", "host": "Y", "guest": "Hf", "share": 0.1, "nitrogen": 0}, "what": "one periodic stack of amorphous Y₀.₉Hf₀.₁O₁.₅₅ and GaN(0001), with two interfaces", "formula": "Ga120Hf4Y36H18N120O71", "method": "Quenched from the melt with the learned potential PET-MAD, and partly relaxed in r²SCAN with the channel's inner planes held. The barriers use this stack's line-up, HSE06 edges for the channel, and dielectric-dependent PBE0 edges for the vibrating glass. The channel is two mirrored halves, whose backs are capped with hydrogen and face each other across a gap.", "check_against_measurements": {"summary": "Barriers for holes were compared with 18 photoemission values from three groups, mostly of simple oxides on GaN. A change of insulator within one group's values was 0.63 eV off, against 1.03 eV for predicting no change, but among the metal oxides alone it was hardly better than predicting no change. Barriers for electrons failed the same check (1.6 eV off, no better than no change), and oxynitrides, the interface's own dipole and the other properties are unchecked.", "properties": {"barrier for holes": {"bar": "missed, with an error in a change of 0.63 eV, where 0.5 was allowed and predicting no change gives 1.03", "least_change_taken_as_resolved": "0.65 eV"}}, "failed": {"barrier for electrons": "an error in a change of 1.63 eV, against a bar of 0.50 and 1.60 for predicting no change"}}, "known_limit": "Against 12 measured cases on GaN and SiC, ten of this method's conduction edges were within about 0.8 eV, as often high as low. MgO's was about 3 eV too low, and that of an oxide of Al and Ti 1.5 eV too high. So a change in the barrier for electrons between insulators was no better than predicting none.", "caveats": ["By our own rule, a cell is partly crystallised if its cations' strongest Bragg peak is over half a perfect crystal's. Glassy ones have 0.15 to 0.4 of it, and some lie between.", "The hybrid's gaps of these glasses can miss those of real films by about 2 eV either way. Silica's is 9.9 eV against a measured 8.9 (Afanas'ev and Stesmans, 2000), and MgO's barriers on GaN are 2.3 eV for holes and 0.1 for electrons, against a measured 1.2 and 2.8 (Supardan and colleagues, 2019)."], "quench_ps": 13.8, "partly_crystallised": false, "strongest_bragg_peak_of_the_cations": 0.31, "barriers_ev": {"electrons": 1.156, "holes": 1.436}, "r2scan_gap_at_one_k_point_ev": 2.425, "largest_force_left_ev_angstrom": 0.079, "structure_from_learned_potential": {"lattice_angstrom": [[9.567, 5.524, 0.0], [-9.567, 5.524, 0.0], [0.0, 0.0, 45.614]], "sites_fractional": [["Ga", 0.005, 0.5023, 0.6182], ["Ga", 0.1677, 0.8369, 0.6151], ["Ga", 0.001, 0.0012, 0.6151], ["Ga", 0.1626, 0.3326, 0.6164], ["Ga", 0.3407, 0.6731, 0.6148], ["Ga", 0.3326, 0.1693, 0.6146], ["Ga", 0.5047, 0.4999, 0.6143], ["Ga", 0.6702, 0.8341, 0.613], ["Ga", 0.4991, 0.0137, 0.6146], ["Ga", 0.6778, 0.3384, 0.6149], ["Ga", 0.8387, 0.6705, 0.615], ["Ga", 0.8276, 0.1613, 0.6145], ["N", 0.17, 0.6686, 0.6022], ["N", 0.3294, 0.0024, 0.6003], ["N", 0.1655, 0.1697, 0.6011], ["N", 0.3344, 0.4999, 0.6023], ["N", 0.5043, 0.8426, 0.6014], ["N", 0.5056, 0.334, 0.6013], ["N", 0.6702, 0.6663, 0.6005], ["N", 0.8363, 0.9997, 0.6002], ["N", 0.6687, 0.1713, 0.5996], ["N", 0.8427, 0.5069, 0.6015], ["N", 0.0014, 0.8357, 0.6008], ["N", 0.9976, 0.3335, 0.6023], ["Ga", 0.1663, 0.6664, 0.5589], ["Ga", 0.3327, 0.0002, 0.5579], ["Ga", 0.1662, 0.167, 0.5583], ["Ga", 0.3331, 0.4995, 0.5587], ["Ga", 0.5004, 0.8349, 0.5583], ["Ga", 0.501, 0.3332, 0.5584], ["Ga", 0.6676, 0.6664, 0.5578], ["Ga", 0.8342, 0.0003, 0.5578], ["Ga", 0.6669, 0.1673, 0.5576], ["Ga", 0.8352, 0.5009, 0.5586], ["Ga", 0.0002, 0.8337, 0.5581], ["Ga", 0.9997, 0.3337, 0.559], ["N", 0.0, 0.5, 0.5441], ["N", 0.1667, 0.8333, 0.5441], ["N", 0.0, 0.0, 0.5441], ["N", 0.1667, 0.3333, 0.5441], ["N", 0.3333, 0.6667, 0.5441], ["N", 0.3333, 0.1667, 0.5441], ["N", 0.5, 0.5, 0.5441], ["N", 0.6667, 0.8333, 0.5441], ["N", 0.5, 0.0, 0.5441], ["N", 0.6667, 0.3333, 0.5441], ["N", 0.8333, 0.6667, 0.5441], ["N", 0.8333, 0.1667, 0.5441], ["Ga", 0.0, 0.5, 0.5012], ["Ga", 0.1667, 0.8333, 0.5012], ["Ga", 0.0, 0.0, 0.5012], ["Ga", 0.1667, 0.3333, 0.5012], ["Ga", 0.3333, 0.6667, 0.5012], ["Ga", 0.3333, 0.1667, 0.5012], ["Ga", 0.5, 0.5, 0.5012], ["Ga", 0.6667, 0.8333, 0.5012], ["Ga", 0.5, 0.0, 0.5012], ["Ga", 0.6667, 0.3333, 0.5012], ["Ga", 0.8333, 0.6667, 0.5012], ["Ga", 0.8333, 0.1667, 0.5012], ["N", 0.1667, 0.6667, 0.4872], ["N", 0.3333, 1.0, 0.4872], ["N", 0.1667, 0.1667, 0.4872], ["N", 0.3333, 0.5, 0.4872], ["N", 0.5, 0.8333, 0.4872], ["N", 0.5, 0.3333, 0.4872], ["N", 0.6667, 0.6667, 0.4872], ["N", 0.8333, 1.0, 0.4872], ["N", 0.6667, 0.1667, 0.4872], ["N", 0.8333, 0.5, 0.4872], ["N", 0.0, 0.8333, 0.4872], ["N", 1.0, 0.3333, 0.4872], ["Ga", 0.1667, 0.6667, 0.4443], ["Ga", 0.3333, 1.0, 0.4443], ["Ga", 0.1667, 0.1667, 0.4443], ["Ga", 0.3333, 0.5, 0.4443], ["Ga", 0.5, 0.8333, 0.4443], ["Ga", 0.5, 0.3333, 0.4443], ["Ga", 0.6667, 0.6667, 0.4443], ["Ga", 0.8333, 1.0, 0.4443], ["Ga", 0.6667, 0.1667, 0.4443], ["Ga", 0.8333, 0.5, 0.4443], ["Ga", 0.0, 0.8333, 0.4443], ["Ga", 1.0, 0.3333, 0.4443], ["N", 0.0, 0.5, 0.4303], ["N", 0.1667, 0.8333, 0.4303], ["N", 0.0, 0.0, 0.4303], ["N", 0.1667, 0.3333, 0.4303], ["N", 0.3333, 0.6667, 0.4303], ["N", 0.3333, 0.1667, 0.4303], ["N", 0.5, 0.5, 0.4303], ["N", 0.6667, 0.8333, 0.4303], ["N", 0.5, 0.0, 0.4303], ["N", 0.6667, 0.3333, 0.4303], ["N", 0.8333, 0.6667, 0.4303], ["N", 0.8333, 0.1667, 0.4303], ["Ga", 0.0, 0.5, 0.3874], ["Ga", 0.1667, 0.8333, 0.3874], ["Ga", 0.0, 0.0, 0.3874], ["Ga", 0.1667, 0.3333, 0.3874], ["Ga", 0.3333, 0.6667, 0.3874], ["Ga", 0.3333, 0.1667, 0.3874], ["Ga", 0.5, 0.5, 0.3874], ["Ga", 0.6667, 0.8333, 0.3874], ["Ga", 0.5, 0.0, 0.3874], ["Ga", 0.6667, 0.3333, 0.3874], ["Ga", 0.8333, 0.6667, 0.3874], ["Ga", 0.8333, 0.1667, 0.3874], ["N", 0.1667, 0.6667, 0.3733], ["N", 0.3333, 1.0, 0.3733], ["N", 0.1667, 0.1667, 0.3733], ["N", 0.3333, 0.5, 0.3733], ["N", 0.5, 0.8333, 0.3733], ["N", 0.5, 0.3333, 0.3733], ["N", 0.6667, 0.6667, 0.3733], ["N", 0.8333, 1.0, 0.3733], ["N", 0.6667, 0.1667, 0.3733], ["N", 0.8333, 0.5, 0.3733], ["N", 0.0, 0.8333, 0.3733], ["N", 1.0, 0.3333, 0.3733], ["H", 0.3333, 1.0, 0.351], ["H", 0.1667, 0.1667, 0.351], ["H", 0.3333, 0.5, 0.351], ["H", 0.5, 0.8333, 0.351], ["H", 0.6667, 0.6667, 0.351], ["H", 0.6667, 0.1667, 0.351], ["H", 0.8333, 0.5, 0.351], ["H", 0.0, 0.8333, 0.351], ["H", 1.0, 0.3333, 0.351], ["Ga", 0.9973, 0.4988, 0.0005], ["Ga", 0.1623, 0.835, 0.9996], ["Ga", 0.994, 0.9953, 0.9983], ["Ga", 0.1611, 0.332, 0.9991], ["Ga", 0.3329, 0.6676, 0.9994], ["Ga", 0.3283, 0.1697, 0.9998], ["Ga", 0.497, 0.4984, 0.9999], ["Ga", 0.6663, 0.8305, 0.9988], ["Ga", 0.499, 0.9979, 1.0], ["Ga", 0.6638, 0.3288, 0.0028], ["Ga", 0.8281, 0.6585, 0.0018], ["Ga", 0.8313, 0.1665, 0.9992], ["N", 0.1663, 0.6688, 0.0132], ["N", 0.3322, 0.0014, 0.0129], ["N", 0.1589, 0.1647, 0.0135], ["N", 0.3288, 0.4986, 0.013], ["N", 0.499, 0.8316, 0.0136], ["N", 0.4957, 0.3323, 0.0147], ["N", 0.663, 0.6644, 0.0143], ["N", 0.8304, 0.999, 0.013], ["N", 0.664, 0.1606, 0.0148], ["N", 0.8321, 0.4953, 0.0156], ["N", 0.9951, 0.8306, 0.014], ["N", 0.9975, 0.3321, 0.0141], ["Ga", 0.1669, 0.6671, 0.0565], ["Ga", 0.3335, 0.0004, 0.0564], ["Ga", 0.1652, 0.1664, 0.0564], ["Ga", 0.3326, 0.4997, 0.0564], ["Ga", 0.5003, 0.8332, 0.0566], ["Ga", 0.499, 0.3332, 0.0571], ["Ga", 0.6659, 0.6667, 0.0569], ["Ga", 0.8332, 1.0, 0.0561], ["Ga", 0.6667, 0.1653, 0.0572], ["Ga", 0.8338, 0.4996, 0.0577], ["Ga", 0.9997, 0.8336, 0.0568], ["Ga", 0.9997, 0.3329, 0.0568], ["N", 0.0, 0.5, 0.071], ["N", 0.1667, 0.8333, 0.071], ["N", 0.0, 0.0, 0.071], ["N", 0.1667, 0.3333, 0.071], ["N", 0.3333, 0.6667, 0.071], ["N", 0.3333, 0.1667, 0.071], ["N", 0.5, 0.5, 0.071], ["N", 0.6667, 0.8333, 0.071], ["N", 0.5, 0.0, 0.071], ["N", 0.6667, 0.3333, 0.071], ["N", 0.8333, 0.6667, 0.071], ["N", 0.8333, 0.1667, 0.071], ["Ga", 0.0, 0.5, 0.1139], ["Ga", 0.1667, 0.8333, 0.1139], ["Ga", 0.0, 0.0, 0.1139], ["Ga", 0.1667, 0.3333, 0.1139], ["Ga", 0.3333, 0.6667, 0.1139], ["Ga", 0.3333, 0.1667, 0.1139], ["Ga", 0.5, 0.5, 0.1139], ["Ga", 0.6667, 0.8333, 0.1139], ["Ga", 0.5, 0.0, 0.1139], ["Ga", 0.6667, 0.3333, 0.1139], ["Ga", 0.8333, 0.6667, 0.1139], ["Ga", 0.8333, 0.1667, 0.1139], ["N", 0.1667, 0.6667, 0.1279], ["N", 0.3333, 1.0, 0.1279], ["N", 0.1667, 0.1667, 0.1279], ["N", 0.3333, 0.5, 0.1279], ["N", 0.5, 0.8333, 0.1279], ["N", 0.5, 0.3333, 0.1279], ["N", 0.6667, 0.6667, 0.1279], ["N", 0.8333, 1.0, 0.1279], ["N", 0.6667, 0.1667, 0.1279], ["N", 0.8333, 0.5, 0.1279], ["N", 0.0, 0.8333, 0.1279], ["N", 1.0, 0.3333, 0.1279], ["Ga", 0.1667, 0.6667, 0.1708], ["Ga", 0.3333, 1.0, 0.1708], ["Ga", 0.1667, 0.1667, 0.1708], ["Ga", 0.3333, 0.5, 0.1708], ["Ga", 0.5, 0.8333, 0.1708], ["Ga", 0.5, 0.3333, 0.1708], ["Ga", 0.6667, 0.6667, 0.1708], ["Ga", 0.8333, 1.0, 0.1708], ["Ga", 0.6667, 0.1667, 0.1708], ["Ga", 0.8333, 0.5, 0.1708], ["Ga", 0.0, 0.8333, 0.1708], ["Ga", 1.0, 0.3333, 0.1708], ["N", 0.0, 0.5, 0.1848], ["N", 0.1667, 0.8333, 0.1848], ["N", 0.0, 0.0, 0.1848], ["N", 0.1667, 0.3333, 0.1848], ["N", 0.3333, 0.6667, 0.1848], ["N", 0.3333, 0.1667, 0.1848], ["N", 0.5, 0.5, 0.1848], ["N", 0.6667, 0.8333, 0.1848], ["N", 0.5, 0.0, 0.1848], ["N", 0.6667, 0.3333, 0.1848], ["N", 0.8333, 0.6667, 0.1848], ["N", 0.8333, 0.1667, 0.1848], ["Ga", 0.0, 0.5, 0.2278], ["Ga", 0.1667, 0.8333, 0.2278], ["Ga", 0.0, 0.0, 0.2278], ["Ga", 0.1667, 0.3333, 0.2278], ["Ga", 0.3333, 0.6667, 0.2278], ["Ga", 0.3333, 0.1667, 0.2278], ["Ga", 0.5, 0.5, 0.2278], ["Ga", 0.6667, 0.8333, 0.2278], ["Ga", 0.5, 0.0, 0.2278], ["Ga", 0.6667, 0.3333, 0.2278], ["Ga", 0.8333, 0.6667, 0.2278], ["Ga", 0.8333, 0.1667, 0.2278], ["N", 0.1667, 0.6667, 0.2418], ["N", 0.3333, 1.0, 0.2418], ["N", 0.1667, 0.1667, 0.2418], ["N", 0.3333, 0.5, 0.2418], ["N", 0.5, 0.8333, 0.2418], ["N", 0.5, 0.3333, 0.2418], ["N", 0.6667, 0.6667, 0.2418], ["N", 0.8333, 1.0, 0.2418], ["N", 0.6667, 0.1667, 0.2418], ["N", 0.8333, 0.5, 0.2418], ["N", 0.0, 0.8333, 0.2418], ["N", 1.0, 0.3333, 0.2418], ["H", 0.3333, 1.0, 0.2641], ["H", 0.1667, 0.1667, 0.2641], ["H", 0.3333, 0.5, 0.2641], ["H", 0.5, 0.8333, 0.2641], ["H", 0.6667, 0.6667, 0.2641], ["H", 0.6667, 0.1667, 0.2641], ["H", 0.8333, 0.5, 0.2641], ["H", 0.0, 0.8333, 0.2641], ["H", 1.0, 0.3333, 0.2641], ["O", 0.6648, 0.8131, 0.6533], ["Y", 0.9482, 0.527, 0.8726], ["O", 0.4941, 0.0453, 0.6538], ["Y", 0.92, 0.2653, 0.6856], ["O", 0.5438, 0.2076, 0.7207], ["Y", 0.3436, 0.4994, 0.6803], ["O", 0.8697, 0.6475, 0.8487], ["O", 0.7237, 0.06, 0.7104], ["O", 0.6514, 0.3096, 0.9636], ["O", 0.7326, 0.633, 0.9058], ["O", 0.0443, 0.8727, 0.7909], ["O", 0.6599, 0.5032, 0.7039], ["Y", 0.1331, 0.5531, 0.8081], ["O", 0.6835, 0.0909, 0.8361], ["O", 0.1507, 0.8299, 0.6557], ["O", 0.9605, 0.1299, 0.8397], ["Y", 0.3869, 0.7237, 0.8602], ["Y", 0.2109, 0.7039, 0.6834], ["O", 0.8117, 0.6242, 0.9624], ["O", 0.8636, 0.3729, 0.7182], ["O", 0.3455, 0.6796, 0.9575], ["Y", 0.6057, 0.5821, 0.7499], ["O", 0.8111, 0.6074, 0.7554], ["O", 0.3627, 0.0088, 0.7668], ["O", 0.4523, 0.8319, 0.8167], ["Y", 0.635, 0.4561, 0.936], ["O", 0.4684, 0.6821, 0.9023], ["O", 0.2416, 0.2371, 0.8363], ["Y", 0.1308, 0.3244, 0.8633], ["O", 0.8907, 0.4671, 0.7957], ["O", 0.9872, 0.3922, 0.8448], ["O", 0.3824, 0.526, 0.7672], ["O", 0.711, 0.3596, 0.6549], ["Y", 0.1646, 0.1655, 0.6837], ["Y", 0.748, 0.3831, 0.7566], ["Y", 0.5847, 0.9397, 0.674], ["O", 0.2985, 0.1663, 0.96], ["O", 0.1494, 0.3356, 0.957], ["Y", 0.3862, 0.233, 0.8714], ["O", 0.5277, 0.6596, 0.7088], ["Hf", 0.6747, 0.6742, 0.6804], ["Y", 0.9163, 0.7834, 0.9323], ["O", 0.1671, 0.6856, 0.8492], ["O", 0.3298, 0.8485, 0.9027], ["O", 0.5093, 0.228, 0.9106], ["O", 0.0166, 0.5029, 0.6595], ["Y", 0.3711, 0.1996, 0.7466], ["O", 0.285, 0.3277, 0.8989], ["Y", 0.1272, 0.15, 0.9306], ["Y", 0.147, 0.8393, 0.7528], ["Y", 0.1829, 0.8687, 0.8708], ["O", 0.6701, 0.8268, 0.8534], ["O", 0.4866, 0.489, 0.9593], ["Y", 0.073, 0.0842, 0.8055], ["O", 0.0407, 0.7098, 0.7086], ["O", 0.8484, 0.6844, 0.6575], ["O", 0.9805, 0.1929, 0.9028], ["Hf", 0.9846, 0.3439, 0.9323], ["O", 0.606, 0.8564, 0.7568], ["O", 0.0292, 0.7109, 0.9032], ["O", 0.9795, 0.9775, 0.9577], ["O", 0.3297, 0.1931, 0.6542], ["Y", 0.6739, 0.6332, 0.8614], ["O", 0.2288, 0.2244, 0.7746], ["O", 0.142, 0.496, 0.9055], ["O", 0.6687, 0.1699, 0.7785], ["O", 0.7926, 0.1204, 0.6532], ["O", 0.1498, 0.9945, 0.7142], ["Y", 0.3814, 0.7, 0.7451], ["O", 0.498, 0.9887, 0.9579], ["Y", 0.5552, 0.0363, 0.7403], ["O", 0.839, 0.1935, 0.9588], ["O", 0.1875, 0.0276, 0.9015], ["Y", 0.171, 0.3566, 0.7474], ["Y", 0.8671, 0.6607, 0.8007], ["O", 0.5364, 0.3765, 0.7706], ["Y", 0.1658, 0.6801, 0.9333], ["O", 0.3349, 0.3248, 0.7112], ["Hf", 0.5254, 0.836, 0.933], ["Y", 0.8629, 0.2382, 0.8084], ["Y", 0.3387, 0.4968, 0.9296], ["Y", 0.6615, 0.8626, 0.8048], ["O", 0.6423, 0.9957, 0.9069], ["O", 0.3012, 0.5244, 0.8364], ["O", 0.0129, 0.9934, 0.6559], ["Y", 0.3966, 0.4153, 0.8087], ["O", 0.8681, 0.0321, 0.7834], ["O", 0.3987, 0.8562, 0.711], ["O", 0.8387, 0.3635, 0.9083], ["O", 0.0175, 0.1848, 0.7169], ["O", 0.8356, 0.8206, 0.7069], ["Y", 0.4851, 0.0397, 0.8128], ["Hf", 0.0155, 0.8506, 0.6838], ["Y", 0.8567, 0.5165, 0.688], ["O", 0.2006, 0.6887, 0.7686], ["O", 0.6578, 0.8236, 0.9584], ["Y", 0.5217, 0.2877, 0.6788], ["O", 0.5219, 0.505, 0.6553], ["O", 0.2237, 0.5367, 0.7136], ["Y", 0.3374, 0.028, 0.9347], ["O", 0.1474, 0.328, 0.658], ["O", 0.1556, 0.8426, 0.9587], ["O", 0.3525, 0.0436, 0.8466], ["O", 0.0715, 0.3508, 0.7874], ["Y", 0.835, 0.9842, 0.736], ["O", 0.5268, 0.4229, 0.8472], ["Y", 0.786, 0.0406, 0.8706], ["O", 0.6644, 0.665, 0.8009], ["O", 0.016, 0.5023, 0.9601], ["O", 0.359, 0.6829, 0.6554], ["Y", 0.6657, 0.1796, 0.9301]]}, "structure_after_r2scan": {"lattice_angstrom": [[9.567, 5.524, 0.0], [-9.567, 5.524, 0.0], [0.0, 0.0, 45.614]], "sites_fractional": [["Ga", 0.0062, 0.5017, 0.6183], ["Ga", 0.1683, 0.8364, 0.6152], ["Ga", 0.0022, 0.0008, 0.6153], ["Ga", 0.1634, 0.332, 0.6166], ["Ga", 0.3414, 0.6725, 0.6149], ["Ga", 0.3343, 0.1689, 0.615], ["Ga", 0.5055, 0.4995, 0.6146], ["Ga", 0.6711, 0.8331, 0.613], ["Ga", 0.4989, 0.0101, 0.6143], ["Ga", 0.6782, 0.3375, 0.6153], ["Ga", 0.8393, 0.6698, 0.6152], ["Ga", 0.8282, 0.1606, 0.6147], ["N", 0.1708, 0.6683, 0.6022], ["N", 0.3299, 0.002, 0.6003], ["N", 0.1671, 0.1694, 0.6013], ["N", 0.3352, 0.4994, 0.6025], ["N", 0.5053, 0.8405, 0.6011], ["N", 0.5065, 0.3339, 0.6014], ["N", 0.671, 0.6654, 0.6006], ["N", 0.8373, 0.9992, 0.6003], ["N", 0.669, 0.1703, 0.5998], ["N", 0.8433, 0.5061, 0.6018], ["N", 0.002, 0.8352, 0.6009], ["N", 0.9984, 0.3328, 0.6024], ["Ga", 0.1665, 0.6664, 0.559], ["Ga", 0.3326, 0.0002, 0.558], ["Ga", 0.1665, 0.1671, 0.5585], ["Ga", 0.3331, 0.4994, 0.5588], ["Ga", 0.5006, 0.8347, 0.5583], ["Ga", 0.5012, 0.333, 0.5585], ["Ga", 0.6676, 0.6662, 0.5579], ["Ga", 0.8345, 0.0003, 0.5579], ["Ga", 0.667, 0.1673, 0.5578], ["Ga", 0.8352, 0.5009, 0.5588], ["Ga", 0.0002, 0.8337, 0.5583], ["Ga", 0.9997, 0.3337, 0.5591], ["N", 0.0, 0.5, 0.5441], ["N", 0.1667, 0.8333, 0.5441], ["N", 0.0, 0.0, 0.5441], ["N", 0.1667, 0.3333, 0.5441], ["N", 0.3333, 0.6667, 0.5441], ["N", 0.3333, 0.1667, 0.5441], ["N", 0.5, 0.5, 0.5441], ["N", 0.6667, 0.8333, 0.5441], ["N", 0.5, 0.0, 0.5441], ["N", 0.6667, 0.3333, 0.5441], ["N", 0.8333, 0.6667, 0.5441], ["N", 0.8333, 0.1667, 0.5441], ["Ga", 0.0, 0.5, 0.5012], ["Ga", 0.1667, 0.8333, 0.5012], ["Ga", 0.0, 0.0, 0.5012], ["Ga", 0.1667, 0.3333, 0.5012], ["Ga", 0.3333, 0.6667, 0.5012], ["Ga", 0.3333, 0.1667, 0.5012], ["Ga", 0.5, 0.5, 0.5012], ["Ga", 0.6667, 0.8333, 0.5012], ["Ga", 0.5, 0.0, 0.5012], ["Ga", 0.6667, 0.3333, 0.5012], ["Ga", 0.8333, 0.6667, 0.5012], ["Ga", 0.8333, 0.1667, 0.5012], ["N", 0.1667, 0.6667, 0.4872], ["N", 0.3333, 1.0, 0.4872], ["N", 0.1667, 0.1667, 0.4872], ["N", 0.3333, 0.5, 0.4872], ["N", 0.5, 0.8333, 0.4872], ["N", 0.5, 0.3333, 0.4872], ["N", 0.6667, 0.6667, 0.4872], ["N", 0.8333, 1.0, 0.4872], ["N", 0.6667, 0.1667, 0.4872], ["N", 0.8333, 0.5, 0.4872], ["N", 0.0, 0.8333, 0.4872], ["N", 1.0, 0.3333, 0.4872], ["Ga", 0.1667, 0.6667, 0.4443], ["Ga", 0.3333, 1.0, 0.4443], ["Ga", 0.1667, 0.1667, 0.4443], ["Ga", 0.3333, 0.5, 0.4443], ["Ga", 0.5, 0.8333, 0.4443], ["Ga", 0.5, 0.3333, 0.4443], ["Ga", 0.6667, 0.6667, 0.4443], ["Ga", 0.8333, 1.0, 0.4443], ["Ga", 0.6667, 0.1667, 0.4443], ["Ga", 0.8333, 0.5, 0.4443], ["Ga", 0.0, 0.8333, 0.4443], ["Ga", 1.0, 0.3333, 0.4443], ["N", 0.0, 0.5, 0.4303], ["N", 0.1667, 0.8333, 0.4303], ["N", 0.0, 0.0, 0.4303], ["N", 0.1667, 0.3333, 0.4303], ["N", 0.3333, 0.6667, 0.4303], ["N", 0.3333, 0.1667, 0.4303], ["N", 0.5, 0.5, 0.4303], ["N", 0.6667, 0.8333, 0.4303], ["N", 0.5, 0.0, 0.4303], ["N", 0.6667, 0.3333, 0.4303], ["N", 0.8333, 0.6667, 0.4303], ["N", 0.8333, 0.1667, 0.4303], ["Ga", 0.0, 0.5, 0.3874], ["Ga", 0.1667, 0.8333, 0.3874], ["Ga", 0.0, 0.0, 0.3874], ["Ga", 0.1667, 0.3333, 0.3874], ["Ga", 0.3333, 0.6667, 0.3874], ["Ga", 0.3333, 0.1667, 0.3874], ["Ga", 0.5, 0.5, 0.3874], ["Ga", 0.6667, 0.8333, 0.3874], ["Ga", 0.5, 0.0, 0.3874], ["Ga", 0.6667, 0.3333, 0.3874], ["Ga", 0.8333, 0.6667, 0.3874], ["Ga", 0.8333, 0.1667, 0.3874], ["N", 0.1667, 0.6667, 0.3733], ["N", 0.3333, 1.0, 0.3733], ["N", 0.1667, 0.1667, 0.3733], ["N", 0.3333, 0.5, 0.3733], ["N", 0.5, 0.8333, 0.3733], ["N", 0.5, 0.3333, 0.3733], ["N", 0.6667, 0.6667, 0.3733], ["N", 0.8333, 1.0, 0.3733], ["N", 0.6667, 0.1667, 0.3733], ["N", 0.8333, 0.5, 0.3733], ["N", 0.0, 0.8333, 0.3733], ["N", 1.0, 0.3333, 0.3733], ["H", 0.3333, 1.0, 0.351], ["H", 0.1667, 0.1667, 0.351], ["H", 0.3333, 0.5, 0.351], ["H", 0.5, 0.8333, 0.351], ["H", 0.6667, 0.6667, 0.351], ["H", 0.6667, 0.1667, 0.351], ["H", 0.8333, 0.5, 0.351], ["H", 0.0, 0.8333, 0.351], ["H", 1.0, 0.3333, 0.351], ["Ga", 0.9977, 0.4985, 0.0004], ["Ga", 0.1623, 0.8346, 0.9997], ["Ga", 0.9936, 0.9947, 0.9982], ["Ga", 0.1613, 0.3316, 0.9992], ["Ga", 0.3334, 0.6677, 0.9996], ["Ga", 0.3284, 0.1694, 0.9998], ["Ga", 0.4976, 0.4984, 0.9997], ["Ga", 0.6663, 0.8312, 0.9989], ["Ga", 0.499, 0.9981, 0.0001], ["Ga", 0.6641, 0.3294, 0.0026], ["Ga", 0.8282, 0.6586, 0.0015], ["Ga", 0.8315, 0.1668, 0.9993], ["N", 0.1666, 0.6685, 0.0133], ["N", 0.3321, 0.0012, 0.013], ["N", 0.159, 0.1643, 0.0135], ["N", 0.3294, 0.4986, 0.013], ["N", 0.4992, 0.832, 0.0137], ["N", 0.496, 0.3324, 0.0146], ["N", 0.6634, 0.6647, 0.0141], ["N", 0.8307, 0.9993, 0.0131], ["N", 0.6643, 0.1613, 0.0147], ["N", 0.8326, 0.4957, 0.0155], ["N", 0.9951, 0.8304, 0.0139], ["N", 0.9979, 0.3323, 0.0142], ["Ga", 0.1669, 0.6672, 0.0565], ["Ga", 0.3335, 0.0004, 0.0564], ["Ga", 0.1651, 0.1663, 0.0564], ["Ga", 0.3326, 0.4996, 0.0564], ["Ga", 0.5003, 0.8333, 0.0566], ["Ga", 0.4991, 0.3333, 0.0571], ["Ga", 0.666, 0.6666, 0.0568], ["Ga", 0.8332, 0.0, 0.0561], ["Ga", 0.6667, 0.1655, 0.0571], ["Ga", 0.8338, 0.4997, 0.0576], ["Ga", 0.9995, 0.8335, 0.0567], ["Ga", 0.9998, 0.333, 0.0568], ["N", 0.0, 0.5, 0.071], ["N", 0.1667, 0.8333, 0.071], ["N", 0.0, 0.0, 0.071], ["N", 0.1667, 0.3333, 0.071], ["N", 0.3333, 0.6667, 0.071], ["N", 0.3333, 0.1667, 0.071], ["N", 0.5, 0.5, 0.071], ["N", 0.6667, 0.8333, 0.071], ["N", 0.5, 0.0, 0.071], ["N", 0.6667, 0.3333, 0.071], ["N", 0.8333, 0.6667, 0.071], ["N", 0.8333, 0.1667, 0.071], ["Ga", 0.0, 0.5, 0.1139], ["Ga", 0.1667, 0.8333, 0.1139], ["Ga", 0.0, 0.0, 0.1139], ["Ga", 0.1667, 0.3333, 0.1139], ["Ga", 0.3333, 0.6667, 0.1139], ["Ga", 0.3333, 0.1667, 0.1139], ["Ga", 0.5, 0.5, 0.1139], ["Ga", 0.6667, 0.8333, 0.1139], ["Ga", 0.5, 0.0, 0.1139], ["Ga", 0.6667, 0.3333, 0.1139], ["Ga", 0.8333, 0.6667, 0.1139], ["Ga", 0.8333, 0.1667, 0.1139], ["N", 0.1667, 0.6667, 0.1279], ["N", 0.3333, 1.0, 0.1279], ["N", 0.1667, 0.1667, 0.1279], ["N", 0.3333, 0.5, 0.1279], ["N", 0.5, 0.8333, 0.1279], ["N", 0.5, 0.3333, 0.1279], ["N", 0.6667, 0.6667, 0.1279], ["N", 0.8333, 1.0, 0.1279], ["N", 0.6667, 0.1667, 0.1279], ["N", 0.8333, 0.5, 0.1279], ["N", 0.0, 0.8333, 0.1279], ["N", 1.0, 0.3333, 0.1279], ["Ga", 0.1667, 0.6667, 0.1708], ["Ga", 0.3333, 1.0, 0.1708], ["Ga", 0.1667, 0.1667, 0.1708], ["Ga", 0.3333, 0.5, 0.1708], ["Ga", 0.5, 0.8333, 0.1708], ["Ga", 0.5, 0.3333, 0.1708], ["Ga", 0.6667, 0.6667, 0.1708], ["Ga", 0.8333, 1.0, 0.1708], ["Ga", 0.6667, 0.1667, 0.1708], ["Ga", 0.8333, 0.5, 0.1708], ["Ga", 0.0, 0.8333, 0.1708], ["Ga", 1.0, 0.3333, 0.1708], ["N", 0.0, 0.5, 0.1848], ["N", 0.1667, 0.8333, 0.1848], ["N", 0.0, 0.0, 0.1848], ["N", 0.1667, 0.3333, 0.1848], ["N", 0.3333, 0.6667, 0.1848], ["N", 0.3333, 0.1667, 0.1848], ["N", 0.5, 0.5, 0.1848], ["N", 0.6667, 0.8333, 0.1848], ["N", 0.5, 0.0, 0.1848], ["N", 0.6667, 0.3333, 0.1848], ["N", 0.8333, 0.6667, 0.1848], ["N", 0.8333, 0.1667, 0.1848], ["Ga", 0.0, 0.5, 0.2278], ["Ga", 0.1667, 0.8333, 0.2278], ["Ga", 0.0, 0.0, 0.2278], ["Ga", 0.1667, 0.3333, 0.2278], ["Ga", 0.3333, 0.6667, 0.2278], ["Ga", 0.3333, 0.1667, 0.2278], ["Ga", 0.5, 0.5, 0.2278], ["Ga", 0.6667, 0.8333, 0.2278], ["Ga", 0.5, 0.0, 0.2278], ["Ga", 0.6667, 0.3333, 0.2278], ["Ga", 0.8333, 0.6667, 0.2278], ["Ga", 0.8333, 0.1667, 0.2278], ["N", 0.1667, 0.6667, 0.2418], ["N", 0.3333, 1.0, 0.2418], ["N", 0.1667, 0.1667, 0.2418], ["N", 0.3333, 0.5, 0.2418], ["N", 0.5, 0.8333, 0.2418], ["N", 0.5, 0.3333, 0.2418], ["N", 0.6667, 0.6667, 0.2418], ["N", 0.8333, 1.0, 0.2418], ["N", 0.6667, 0.1667, 0.2418], ["N", 0.8333, 0.5, 0.2418], ["N", 0.0, 0.8333, 0.2418], ["N", 1.0, 0.3333, 0.2418], ["H", 0.3333, 1.0, 0.2641], ["H", 0.1667, 0.1667, 0.2641], ["H", 0.3333, 0.5, 0.2641], ["H", 0.5, 0.8333, 0.2641], ["H", 0.6667, 0.6667, 0.2641], ["H", 0.6667, 0.1667, 0.2641], ["H", 0.8333, 0.5, 0.2641], ["H", 0.0, 0.8333, 0.2641], ["H", 1.0, 0.3333, 0.2641], ["O", 0.6669, 0.8123, 0.6532], ["Y", 0.9517, 0.5255, 0.8726], ["O", 0.4902, 0.0298, 0.6536], ["Y", 0.9227, 0.2656, 0.6861], ["O", 0.5501, 0.2131, 0.7212], ["Y", 0.3456, 0.5015, 0.6805], ["O", 0.8786, 0.6514, 0.8486], ["O", 0.7301, 0.0622, 0.7109], ["O", 0.6542, 0.3134, 0.9634], ["O", 0.7369, 0.6349, 0.9049], ["O", 0.0507, 0.8777, 0.7903], ["O", 0.666, 0.5078, 0.7047], ["Y", 0.1404, 0.5551, 0.8085], ["O", 0.687, 0.0848, 0.8347], ["O", 0.1511, 0.829, 0.6557], ["O", 0.9634, 0.1274, 0.8403], ["Y", 0.3957, 0.726, 0.8599], ["Y", 0.2171, 0.7094, 0.6837], ["O", 0.8129, 0.6251, 0.962], ["O", 0.8661, 0.3743, 0.7184], ["O", 0.3464, 0.679, 0.9578], ["Y", 0.6127, 0.59, 0.7505], ["O", 0.8168, 0.6117, 0.7558], ["O", 0.3691, 0.0124, 0.7669], ["O", 0.4551, 0.8318, 0.8158], ["Y", 0.6374, 0.4578, 0.9352], ["O", 0.467, 0.6814, 0.9029], ["O", 0.2452, 0.2377, 0.8365], ["Y", 0.1335, 0.3235, 0.8636], ["O", 0.8981, 0.4696, 0.7958], ["O", 0.9907, 0.3909, 0.8448], ["O", 0.388, 0.5293, 0.7676], ["O", 0.7096, 0.3592, 0.6554], ["Y", 0.168, 0.1663, 0.6839], ["Y", 0.7518, 0.3874, 0.7567], ["Y", 0.5896, 0.9387, 0.6746], ["O", 0.2987, 0.1638, 0.9601], ["O", 0.1503, 0.3338, 0.9572], ["Y", 0.3889, 0.2328, 0.8713], ["O", 0.5303, 0.6621, 0.7088], ["Hf", 0.6776, 0.6757, 0.6807], ["Y", 0.9206, 0.7831, 0.9319], ["O", 0.173, 0.6847, 0.8498], ["O", 0.3316, 0.8493, 0.9036], ["O", 0.5089, 0.2262, 0.9107], ["O", 0.0192, 0.5031, 0.6596], ["Y", 0.378, 0.2041, 0.7471], ["O", 0.287, 0.3256, 0.8992], ["Y", 0.1285, 0.1486, 0.9307], ["Y", 0.153, 0.8418, 0.7525], ["Y", 0.1858, 0.8667, 0.8707], ["O", 0.6656, 0.825, 0.8542], ["O", 0.4887, 0.4887, 0.9592], ["Y", 0.0779, 0.0873, 0.8054], ["O", 0.0443, 0.7111, 0.7087], ["O", 0.85, 0.6845, 0.6576], ["O", 0.9818, 0.1908, 0.903], ["Hf", 0.985, 0.3414, 0.9323], ["O", 0.6139, 0.8556, 0.7571], ["O", 0.0319, 0.7082, 0.9031], ["O", 0.9804, 0.9753, 0.9577], ["O", 0.3342, 0.1931, 0.6547], ["Y", 0.6802, 0.6345, 0.8601], ["O", 0.2356, 0.2283, 0.775], ["O", 0.1427, 0.4936, 0.9058], ["O", 0.6731, 0.1737, 0.7787], ["O", 0.7951, 0.1215, 0.6536], ["O", 0.1506, 0.9946, 0.7143], ["Y", 0.3868, 0.7036, 0.7457], ["O", 0.4981, 0.9893, 0.9581], ["Y", 0.562, 0.0417, 0.7402], ["O", 0.8393, 0.1927, 0.959], ["O", 0.1849, 0.0231, 0.9017], ["Y", 0.1774, 0.3602, 0.7476], ["Y", 0.877, 0.6649, 0.8006], ["O", 0.5425, 0.3822, 0.771], ["Y", 0.1672, 0.678, 0.9333], ["O", 0.3397, 0.3267, 0.7113], ["Hf", 0.5251, 0.8366, 0.933], ["Y", 0.8683, 0.2402, 0.8079], ["Y", 0.3392, 0.4956, 0.9296], ["Y", 0.6684, 0.8689, 0.8052], ["O", 0.6429, 0.9965, 0.9068], ["O", 0.3069, 0.5252, 0.837], ["O", 0.0158, 0.9946, 0.6561], ["Y", 0.3995, 0.4159, 0.8088], ["O", 0.8746, 0.0384, 0.7835], ["O", 0.4028, 0.859, 0.7119], ["O", 0.8398, 0.3609, 0.9081], ["O", 0.0236, 0.1884, 0.7173], ["O", 0.8379, 0.8221, 0.707], ["Y", 0.4872, 0.0393, 0.8123], ["Hf", 0.0175, 0.851, 0.6839], ["Y", 0.8612, 0.5176, 0.6878], ["O", 0.205, 0.6913, 0.769], ["O", 0.657, 0.8264, 0.9587], ["Y", 0.5244, 0.2982, 0.6799], ["O", 0.5238, 0.5054, 0.6557], ["O", 0.2289, 0.54, 0.7141], ["Y", 0.337, 0.0258, 0.9346], ["O", 0.1502, 0.3285, 0.6582], ["O", 0.1564, 0.8401, 0.9588], ["O", 0.3578, 0.0424, 0.8471], ["O", 0.0802, 0.352, 0.7882], ["Y", 0.8418, 0.9872, 0.7363], ["O", 0.5309, 0.4224, 0.8475], ["Y", 0.787, 0.0413, 0.8706], ["O", 0.6752, 0.6715, 0.8024], ["O", 0.0175, 0.5004, 0.9602], ["O", 0.3604, 0.6822, 0.6555], ["Y", 0.6659, 0.1798, 0.9303]]}, "definitions": "The barrier for holes is the channel's valence edge less the insulator's, and that for electrons is the insulator's conduction edge less the channel's. By our own rule, the glass's valence edge passes over one filled level for every 20 anions, which in oxides usually puts it 0.2 to 0.7 eV under the highest, and with nitrogen can put it further. Its conduction edge passes over up to as many empty levels that are spread over fewer than ten atoms.", "run_times": ["r²SCAN and HSE06 on the channel's crystal (4 atoms): 11 s on 16 vCPUs (Intel Xeon).", "melt, quench and vibrations of the glass with PET-MAD, 6 runs (102 atoms): 1,525 to 1,653 s each on 4 vCPUs (AMD EPYC).", "r²SCAN relaxation of the glass in the DFT code, 6 runs (102 atoms): 103 to 610 s each on 16 vCPUs (AMD EPYC, Intel Xeon).", "levels of the glass in the DFT code, once with HSE06 and twice with dielectric-dependent PBE0, 6 runs (102 atoms): 237 to 523 s each on 16 vCPUs (AMD EPYC).", "melt and quench of the insulator on the channel with PET-MAD, 10 runs (279 atoms): 675 to 1,800 s each on 16 vCPUs (AMD EPYC, Intel Xeon).", "r²SCAN relaxation of the stack in the DFT code, 10 runs (369 atoms): 361 to 795 s each on 16 vCPUs (AMD EPYC, Intel Xeon)."]}